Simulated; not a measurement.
{"formula": "InVF3", "space_group": "Pm-3m", "property": "relaxed structure and formation energy", "method": {"name": "r²SCAN+U (U = 1 eV on V)", "program": "dft", "known_error": "On oxides and halides with a U in our tests, it missed measured formation enthalpies by 0.03 eV per atom and volumes by 1% on average. Its competing phases and elements may have used any of our builds. Put on one zero, their energies agreed within 0.13 meV per atom in nine of ten, but about one magnetic run in fifty ended in another state."}, "notes": ["A learned potential took the relaxation's first steps, and DFT finished it. No distortion of lower symmetry was looked for, except any that an order of spins or orbitals brings, so the crystal may be unstable against one.", "The hull is built from a list of measured and predicted phases of these elements, in the same method. Most of those were relaxed by a learned potential and then loosely by DFT, which in a few left the potential's cell as it was.", "The energies of the metals with a U, and of O₂, F₂ and Cl₂, each have a shift that is fitted to measured formation enthalpies.", "In our tests on fluorides of Cr and Co, the method favoured the metal's higher valence by about 0.2 eV per metal atom, which bears on the energy above the hull.", "The formation energy is relative to tetragonal In, V's fitted energy and F₂'s fitted energy.", "Our list of phases has no other structure of this formula, so none was compared.", "Its gap is called direct or indirect in the zone of the magnetic cell, which is twice as large as the crystal's primitive cell and folds its bands.", "In our tests on five chlorides and bromides, the gap in r²SCAN with a U was up to 1.5 eV too narrow. We have tested no fluoride, whose gap may be several eV too narrow.", "r²SCAN+U can choose the wrong magnetic order, or give one to a crystal that really has none."], "structure": {"cell": {"a": 4.187}, "sites": [["In", "1a", 0, 0, 0], ["V", "1b", 0.5, 0.5, 0.5], ["F", "3c", 0, 0.5, 0.5]], "relaxed_in": "r²SCAN+U (U = 1 eV on V)", "before_relaxation": {"source": "a calculated one from the Alexandria database", "space_group": "Pm-3m", "cell": {"a": 4.268}, "sites": [["In", "1a", 0, 0, 0], ["V", "1b", 0.5, 0.5, 0.5], ["F", "3c", 0, 0.5, 0.5]]}}, "values": {"formation_energy_eV_per_atom": -2.495, "energy_above_hull_meV_per_atom": 61, "band_gap_eV": 1.43, "gap_is_direct": true, "least_direct_gap_eV": 1.43, "density_g_per_cm3": 5.04, "volume_Å3_per_atom": 14.68, "magnetic_order": "antiferromagnetic", "kind_of_order_is_decided_in_this_method": true, "net_moment_μB_per_formula_unit": 0.0, "dimensions_of_bonding": 3, "is_polar": false, "nearest_neighbours_Å": {"V–F": 2.09, "In–F": 2.96}, "neighbours": {"In": "12 F at 2.96 Å [InF₁₂ cuboctahedron]", "V": "6 F at 2.09 Å [VF₆ octahedron]", "F": "2 V at 2.09 Å (180° apart) and 4 In at 2.96 Å"}, "shortest_distances_of_other_pairs_Å": {"In–V": 3.63}, "lowest_mixture_of_other_formulas": [{"formula": "InVF4", "space_group": "C2/c", "share_of_atoms": 0.6, "formation_energy_eV_per_atom": -2.761, "structure_is_from": "Alexandria"}, {"formula": "VF2", "space_group": "P4_2/mnm", "share_of_atoms": 0.3, "formation_energy_eV_per_atom": -2.998, "structure_is_from": "the Materials Project"}, {"formula": "In", "share_of_atoms": 0.1}], "energy_above_that_mixture_meV_per_atom": 61}, "notes_on_the_results": {"notes": ["Through its 12 F, In shares faces with 6 In and 8 V, and corners with 12 In. Through its 6 F, V shares faces with 8 In, and corners with 6 V (V–F–V 180°).", "The relaxed crystal is itself among the listed phases, one from Alexandria.", "Occupations of the d shells' natural orbitals, out of 1 for each spin, with U = 1 eV on V: V, majority 0.99 × 3, 0.11 × 2 and minority 0.09 × 2, 0.04 × 3."]}, "run_times": {"relaxation_and_ground_state": ["The learned potential PET-OMat, first guess at the structure, which DFT may not use (5 atoms): 8 s on 4 vCPUs (Intel Xeon).", "r²SCAN+U single point, 6 runs (spin-polarised): from 5 s (5 atoms, 128 k-points) to 9 s (10 atoms, 128 k-points, light settings) on 4 vCPUs (AMD EPYC), summing to 43 s.", "r²SCAN+U relaxation, 2 runs (5 atoms, spin-polarised): 9 s (256 k-points, 5 steps) and 9 s (500 k-points, 2 steps) on 4 vCPUs (AMD EPYC).", "r²SCAN+U relaxation (10 atoms, 7×7×7 k-mesh, spin-polarised, 4 steps): 7 s on 16 vCPUs (AMD EPYC).", "r²SCAN+U single point (5 atoms, 256 k-points, light settings): 3 s on 4 vCPUs (AMD EPYC).", "r²SCAN+U single point with band energies, 3 runs (10 atoms, 7×7×7 k-mesh, spin-polarised): from 14 s (bands at 12 k-points) to 16 s (bands at 33 k-points) on 4 vCPUs (AMD EPYC), summing to 45 s.", "Together these used 9.7 vCPU-minutes."]}}